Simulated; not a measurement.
{"formula": "In2AlN3", "space_group": "Cmc2_1", "property": "infrared spectrum", "method": {"name": "r²SCAN, from the harmonic vibrations at Γ and the Born charges", "program": "dft", "known_error": "In our tests of r²SCAN on 200 measured infrared and Raman lines of 41 crystals, half of the frequencies were within 1.6% and nine in ten within 7%, soft ones worst, but no intensity was compared with a measurement."}, "notes": ["By symmetry, the optical modes are 8A2, seen in Raman spectra alone; and 9A1 + 7B1 + 9B2, seen in both Raman and infrared spectra.", "Only a few kinds of bond are examined in naming a mode's motion, so it may also stretch others.", "The lines are at their harmonic, transverse frequencies. Stability away from Γ wasn't calculated. Intensities are areas, averaged over directions and for a mole of the formula as it's written. A relative one has the largest as 100, and is null where symmetry forbids the line. Brackets give the direction of the field that is absorbed. Only the main shares of the kinetic energy are given.", "The remaining notes are on the crystal's structure and ground state.", "The gap in r²SCAN is typically 20 to 30% too narrow, by our tests."], "caution": "Some of these results are doubtful; see the notes after them.", "structure": {"cell": {"a": 10.206, "b": 5.874, "c": 5.442}, "sites": [["In", "8b", 0.1619, 0.1736, 0], ["Al", "4a", 0, 0.341, 0.4976], ["N", "4a", 0, 0.3681, 0.1487], ["N", "8b", 0.1512, 0.1817, 0.601]], "relaxed_in": "r²SCAN", "starting_structure": "a calculated one from the Alexandria database"}, "values": {"infrared_active_lines": 25, "strongest_line_cm-1": 482, "its_intensity_km_per_mol": 1196, "total_intensity_km_per_mol": 5963, "highest_polar_longitudinal_frequency_cm-1": 753, "lines": [{"frequency_cm-1": 106, "symmetry": "A2", "relative_intensity": null, "raman_active": true, "kinetic_energy": "In 90%"}, {"frequency_cm-1": 110, "symmetry": "A1 (∥ c)", "relative_intensity": 0, "raman_active": true, "kinetic_energy": "In 87%"}, {"frequency_cm-1": 141, "symmetry": "B1 (∥ a)", "relative_intensity": 0, "raman_active": true, "kinetic_energy": "In 96%"}, {"frequency_cm-1": 141, "symmetry": "A2", "relative_intensity": null, "raman_active": true, "kinetic_energy": "In 97%"}, {"frequency_cm-1": 162, "symmetry": "B2 (∥ b)", "relative_intensity": 0, "raman_active": true, "kinetic_energy": "In 92%"}, {"frequency_cm-1": 166, "symmetry": "A2", "relative_intensity": null, "raman_active": true, "kinetic_energy": "In 94%"}, {"frequency_cm-1": 187, "symmetry": "A1 (∥ c)", "relative_intensity": 0, "raman_active": true, "kinetic_energy": "In 95%"}, {"frequency_cm-1": 187, "symmetry": "B2 (∥ b)", "relative_intensity": 0, "raman_active": true, "kinetic_energy": "In 92%"}, {"frequency_cm-1": 188, "symmetry": "B1 (∥ a)", "relative_intensity": 0, "raman_active": true, "kinetic_energy": "In 98%"}, {"frequency_cm-1": 263, "symmetry": "A1 (∥ c)", "relative_intensity": 14, "raman_active": true, "kinetic_energy": "Al 54%, N 25%, In 21%"}, {"frequency_cm-1": 308, "symmetry": "B2 (∥ b)", "relative_intensity": 11, "raman_active": true, "kinetic_energy": "Al 51%, N 25%, In 24%"}, {"frequency_cm-1": 319, "symmetry": "B1 (∥ a)", "relative_intensity": 16, "raman_active": true, "kinetic_energy": "Al 51%, N 28%, In 21%"}, {"frequency_cm-1": 345, "symmetry": "A2", "relative_intensity": null, "raman_active": true, "kinetic_energy": "Al 66%, N 25%"}, {"frequency_cm-1": 371, "symmetry": "A1 (∥ c)", "relative_intensity": 0, "raman_active": true, "kinetic_energy": "Al 64%, N 26%"}, {"frequency_cm-1": 426, "symmetry": "B2 (∥ b)", "relative_intensity": 2, "raman_active": true, "kinetic_energy": "Al 72%, N 21%"}, {"frequency_cm-1": 482, "symmetry": "A1 (∥ c)", "relative_intensity": 100, "raman_active": true, "kinetic_energy": "N 85%"}, {"frequency_cm-1": 484, "symmetry": "A2", "relative_intensity": null, "raman_active": true, "kinetic_energy": "N 94%"}, {"frequency_cm-1": 502, "symmetry": "B1 (∥ a)", "relative_intensity": 16, "raman_active": true, "kinetic_energy": "N 96%"}, {"frequency_cm-1": 524, "symmetry": "B2 (∥ b)", "relative_intensity": 86, "raman_active": true, "kinetic_energy": "N 85%"}, {"frequency_cm-1": 530, "symmetry": "A2", "relative_intensity": null, "raman_active": true, "kinetic_energy": "N 95%"}, {"frequency_cm-1": 534, "symmetry": "A1 (∥ c)", "relative_intensity": 13, "raman_active": true, "kinetic_energy": "N 78%, Al 19%"}, {"frequency_cm-1": 535, "symmetry": "B1 (∥ a)", "relative_intensity": 21, "raman_active": true, "kinetic_energy": "N 95%"}, {"frequency_cm-1": 542, "symmetry": "A2", "relative_intensity": null, "raman_active": true, "kinetic_energy": "N 96%"}, {"frequency_cm-1": 549, "symmetry": "B2 (∥ b)", "relative_intensity": 0, "raman_active": true, "kinetic_energy": "N 91%"}, {"frequency_cm-1": 552, "symmetry": "B1 (∥ a)", "relative_intensity": 61, "raman_active": true, "kinetic_energy": "N 81%, Al 18%"}, {"frequency_cm-1": 587, "symmetry": "A1 (∥ c)", "relative_intensity": 16, "raman_active": true, "kinetic_energy": "N 93%"}, {"frequency_cm-1": 621, "symmetry": "B2 (∥ b)", "relative_intensity": 36, "raman_active": true, "kinetic_energy": "N 78%, Al 21%", "motion": "stretches Al–N"}, {"frequency_cm-1": 660, "symmetry": "A2", "relative_intensity": null, "raman_active": true, "kinetic_energy": "N 75%, Al 25%", "motion": "stretches Al–N"}, {"frequency_cm-1": 667, "symmetry": "B2 (∥ b)", "relative_intensity": 13, "raman_active": true, "kinetic_energy": "N 86%", "motion": "stretches Al–N"}, {"frequency_cm-1": 671, "symmetry": "B1 (∥ a)", "relative_intensity": 50, "raman_active": true, "kinetic_energy": "N 80%, Al 19%", "motion": "stretches Al–N"}, {"frequency_cm-1": 679, "symmetry": "A1 (∥ c)", "relative_intensity": 0, "raman_active": true, "kinetic_energy": "N 86%", "motion": "stretches Al–N"}, {"frequency_cm-1": 691, "symmetry": "A1 (∥ c)", "relative_intensity": 32, "raman_active": true, "kinetic_energy": "N 82%, Al 18%", "motion": "stretches Al–N"}, {"frequency_cm-1": 696, "symmetry": "B2 (∥ b)", "relative_intensity": 11, "raman_active": true, "kinetic_energy": "N 93%", "motion": "stretches Al–N"}]}, "ground_state": {"method": "r²SCAN", "program": "dft", "energy_above_hull_meV_per_atom": 12, "magnetic_order": "none"}, "notes_on_the_results": {"notes": ["The second strongest line, at 524 cm⁻¹, is 86% as strong as the strongest, so a small error could make them change places.", "The Born charges, as means over directions and each element's atoms, are 2.90 for In, 2.52 for Al and −2.77 for N."]}, "run_times": {"this_property": ["r²SCAN DFPT Γ-point phonons, permittivity and Born charges with their ground state (12 atoms, 144 k-points, 576-point k-mesh for the density and further k-points of its own for the field's response): 8.1 min on 4 vCPUs (Intel Xeon 6975P-C)."]}}